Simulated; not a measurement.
{"formula": "AlVO4", "space_group": "C222_1", "property": "surface energy and band edges", "of": {"face": "(0 0 1)", "terminations": ["half a plane of O, with O at 0.18 Å and V at 1.07 Å beneath it as cut", "half a plane of O, with Al at 0.91 Å beneath it as cut"]}, "method": {"name": "r²SCAN on a slab", "program": "dft"}, "notes": ["The cut leaves half of one plane on each side, and a face that ends in a whole plane can have very different values.", "The cut breaks 4.8 Al–O (1.75 Å) and 1.6 V–O (1.70 Å) bonds per nm², for the two new faces together.", "The slab's two sides differ, so its energy and stress are their means, and any pair of numbers is in the order of the terminations.", "The slab is bare and stoichiometric. A learned potential (PET-OMat) chose its cut.", "The remaining notes are on the crystal's structure and ground state.", "In our tests on thirteen oxides of pentavalent V, the gap in r²SCAN was from 13% narrower than the measured one to 30% wider, and more often wider."], "caution": "Some of these results are doubtful; see the notes after them.", "structure": {"cell": {"a": 7.933, "b": 7.932, "c": 7.922}, "sites": [["Al", "4a", 0.2389, 0, 0], ["V", "4b", 0, 0.2611, 0.25], ["O", "8c", 0.1115, 0.1377, 0.1153], ["O", "8c", 0.1344, 0.3848, 0.3618]], "relaxed_in": "r²SCAN", "starting_structure": "a calculated one from the Alexandria database", "slab": {"atoms": 72, "thickness_A": 23.8, "surface_cell": {"a": 7.93, "b": 7.93, "gamma": 90.0}}}, "values": {"mean_surface_energy_J_per_m2": null, "ionisation_energy_eV": null, "electron_affinity_eV": null}, "ground_state": {"method": "r²SCAN", "program": "dft", "energy_above_hull_meV_per_atom": 40, "magnetic_order": "none"}, "notes_on_the_results": {"notes": ["As cut, the slab has an electric field inside, from a polar cut or from charge that passes between its sides, and it wasn't relaxed. Another termination of this face needn't have one. Such a field tilts a slab's levels, and makes its energy depend on its thickness. So its figures are unreliable, and none is given as a value.", "The remaining notes are on the crystal's structure and ground state.", "The crystal lies 40 meV per atom above another structure of this formula, one from the Materials Project in space group P-1."], "on_the_method": {"known_error": "None applies, since it gives no value."}}, "run_times": {"this_property": ["The learned potential PET-OMat, first guess at the structure, which DFT may not use (12 atoms): 9 s on 4 vCPUs (Intel Xeon).", "The learned potential PET-OMat, screening and relaxations of candidate slabs, 4 runs (at most 128 atoms): from 2.2 min (1 face) to 15 min (12 faces) on 16 vCPUs (AMD EPYC), summing to 24 min.", "r²SCAN relaxation in a fixed cell, 6 runs (cell with vacuum): from 33 s (24 atoms, 9 k-points, 9 steps) to 3.5 min (120 atoms, 6 k-points, 12 steps) on 16 vCPUs, summing to 9.8 min.", "r²SCAN single point, 6 runs: from 15 s (12 atoms, 63 k-points) to 59 s (24 atoms, 12 k-points, cell with vacuum) on 4 vCPUs (Intel Xeon), summing to 3.4 min.", "r²SCAN single point, 12 runs: from 10 s (72 atoms, 2 k-points, cell with vacuum) to 13 min (72 atoms, 49 k-points, cell with vacuum) on 16 vCPUs, summing to 24 min.", "r²SCAN single point with band energies, 3 runs (cell with vacuum): from 49 s (36 atoms, 12 k-points, bands at 22 k-points) to 4.6 min (120 atoms, 6 k-points, bands at 14 k-points) on 16 vCPUs (Intel Xeon), summing to 7.1 min.", "r²SCAN single point with band energies (12 atoms, 32 k-points, bands at 1 k-point): 9 s on 4 vCPUs (Intel Xeon).", "HSE06 single point with band energies (12 atoms, 32 k-points, bands at 1 k-point): 13 s on 16 vCPUs (AMD EPYC).", "HSE06 single point, 2 runs (cell with vacuum): 27 s (24 atoms, 6 k-points) and 3.6 min (72 atoms, 2 k-points) on 16 vCPUs (Intel Xeon).", "Together these used 19 vCPU-hours.", "These runs were for 5 cuts of its faces together."]}}